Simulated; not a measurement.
{"formula": "C12H12Cl2CuN8O8", "space_group": "C2/m", "property": "effective masses", "method": {"name": "r²SCAN+rVV10 without spin–orbit coupling or phonons, as the bare bands' conductivity masses, averaged over each edge's carriers at 300 K", "program": "The DFT code and BoltzTraP2 26.3.1", "known_error": "We have no test on magnets or on crystals of molecules or on bands as narrow as its electrons', whose masses depend strongly on the functional, and whose real carriers often hop as small polarons."}, "notes": ["A carrier's mass is the harmonic mean over directions.", "The distance to the next band is the least at one k-point, among the states within 0.1 eV of the edge.", "A density-of-states mass is that of one band with both spins which would hold as many carriers.", "The moments are held in their order, which a real crystal may have lost at 300 K. Another order, even of nearly the same energy, can halve or double a heavy mass.", "Values are capped at 50 mₑ. A heavier mass is only rough, and the interpolation's noise can make it far too light.", "Coordinates of k are in the reciprocal axes of the conventional cell.", "The remaining notes are on the crystal's structure and ground state.", "Without a U, the gap in r²SCAN+rVV10 of a compound with moments on an open d shell can be several times too narrow.", "r²SCAN+rVV10 can choose the wrong magnetic order, or give one to a crystal that really has none."], "caution": "Some of these results are doubtful; see the notes after them.", "structure": {"cell": {"a": 12.655, "b": 10.387, "c": 7.372, "beta": 117.67}, "sites": [["Cu", "2a", 0, 0, 0], ["C", "8j", 0.0528, 0.2509, 0.2591], ["C", "8j", 0.1114, 0.0691, 0.4207], ["C", "8j", 0.1468, 0.1634, 0.5671], ["O", "4i", 0.406, 0, 0.3165], ["O", "4i", 0.368, 0, -0.03], ["O", "8j", 0.2401, 0.1142, 0.0678], ["N", "8j", 0.0534, 0.1254, 0.229], ["N", "8j", 0.1091, 0.2764, 0.4608], ["H", "8j", 0.0131, 0.3247, 0.1447], ["H", "8j", 0.1143, 0.3641, 0.5262], ["H", "8j", 0.1919, 0.1608, 0.732], ["Cl", "4i", 0.3116, 0, 0.1017]], "relaxed_in": "r²SCAN+rVV10", "starting_structure": "a measured one from the Crystallography Open Database"}, "values": {"electron_mass_mₑ": "over 50", "electron_masses_by_direction_mₑ": {"along b": "over 50", "at 12° from c": "over 50", "at 12° from the normal to the bc plane": "over 50"}, "electron_density_of_states_mass_mₑ": 18, "effective_density_of_conduction_states_at_300_K_per_cm3": 2e+21, "conduction_bottom_at": "zone-boundary point k = (0.5, 0.5, −0.5)", "distance_to_the_next_conduction_band_of_its_spin_eV": 2.04, "distance_to_the_conduction_bottom_of_the_other_spin_eV": 2.02, "hole_mass_mₑ": 2.3, "hole_masses_by_direction_mₑ": {"along b": 1.2, "along a": 2.2, "normal to the ab plane": "over 50"}, "hole_density_of_states_mass_mₑ": 3.8, "effective_density_of_valence_states_at_300_K_per_cm3": 1.9e+20, "valence_top_at": "zone-boundary point k = (0, 0, 0.5)", "distance_to_the_next_valence_band_of_its_spin_eV": 0.51, "distance_to_the_valence_top_of_the_other_spin_eV": 0.01}, "ground_state": {"method": "r²SCAN+rVV10", "program": "dft", "energy_above_hull_meV_per_atom": 543, "magnetic_order": "ferromagnetic", "kind_of_order_is_decided_in_this_method": false}, "notes_on_the_results": {"notes": ["Electrons, whose edge lies at the zone-boundary point k = (0.5, 0.5, −0.5): 550 mₑ along b, 3800 at 12° from c and 38000 at 12° from the normal to the bc plane, with a harmonic mean of 1400. Their density-of-states mass, that of one band with both spins which would hold as many carriers as all their valleys do, is 18.4 mₑ. At the edge's own wavevector, the next band of its spin lies 2.38 eV higher. Among the states within 0.1 eV of the edge, that vertical distance falls to about 2.04 eV. The other spin's edge lies about 2.02 eV higher.", "Holes, whose edge lies at the zone-boundary point k = (0, 0, 0.5): 1.17 mₑ along b, 2.16 along a and 230 normal to the ab plane, with a harmonic mean of 2.27. Their density-of-states mass, that of one band with both spins which would hold as many carriers as all their valleys do, is 3.85 mₑ. At the edge's own wavevector, the next band of its spin lies 0.65 eV lower. Among the states within 0.1 eV of the edge, that vertical distance falls to about 0.51 eV. The other spin's edge lies about 0.01 eV lower.", "The gap of these bands, 1.37 eV, is well under HSE06's, 2.90, but HSE06 can overstate the gaps of such compounds, so either may be the nearer.", "The remaining notes are on the crystal's structure and ground state.", "The crystal's relaxation moved far from the starting structure.", "Its volume ends 7% smaller than in the measured structure from which it began. The calculation leaves out thermal and zero-point expansion.", "The magnetic order is undecided, since the lowest states are too close to rank with confidence. The spins lie 7.4 Å or more apart and hardly couple, so they would be paramagnetic at all but the lowest temperatures."]}, "run_times": {"this_property": ["r²SCAN+rVV10 single point with band energies, 5 runs (43 atoms, 96 k-points, spin-polarised): from 28 s (bands at 40 k-points) to 91 s (bands at 320 k-points) on 16 vCPUs (AMD EPYC), summing to 5.6 min.", "BoltzTraP2, band interpolation and Boltzmann transport (43 atoms, 5 bands, 533 irreducible k-points): 6 s on 4 vCPUs (AMD EPYC).", "Together these used 90 vCPU-minutes."]}}